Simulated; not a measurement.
{"formula": "Pb2Pd(SeO3)2Cl2", "space_group": "P2_1/c", "property": "electric field gradients and quadrupole couplings", "method": {"name": "r²SCAN", "program": "dft", "known_error": "In our tests on 74 crystals, 83 quadrupole couplings of various elements lay typically 10% from the measured ones, and within 25% four times in five, though small ones can be far off."}, "notes": ["The gradients are for atoms at rest. Vzz is the tensor's principal value of largest size. A coupling is the size of eQVzz/h, for the isotope's tabulated quadrupole moment Q (Stone, IAEA, INDC(NDS)-0833, 2021). A site's number counts its element's sites in the structure's order.", "Spin–orbit coupling is left out, which can move the gradients at and beside Pb. In our tests it moved some heavy elements' by next to nothing, and Bi's in Bi₂Se₃ by over half.", "We haven't compared a gradient at Pb with measurement, so the known error doesn't cover it.", "The remaining notes are on the crystal's structure and ground state.", "In our tests on compounds of Rh, Ir, Pd, Pt or Au with oxygen or a halogen, the gap in r²SCAN was typically 30 to 50% narrower than HSE06's, which may itself be too wide."], "caution": "Some of these results are doubtful; see the notes after them.", "structure": {"cell": {"a": 8.354, "b": 5.285, "c": 13.144, "beta": 124.04}, "sites": [["Pb", "4e", 0.3365, 0.0591, 0.8063], ["Pd", "2a", 0, 0, 0], ["Se", "4e", 0.2894, 0.0371, 0.5258], ["Cl", "4e", 0.0593, 0.5844, 0.6903], ["O", "4e", 0.1723, 0.2003, 0.5807], ["O", "4e", 0.4309, 0.2348, 0.0242], ["O", "4e", 0.4391, 0.6152, 0.1621]], "relaxed_in": "r²SCAN", "starting_structure": "a calculated one from the Materials Project"}, "values": {"sites": {"Pb": {"Vzz_1e21_V_per_m2": 12.5, "asymmetry": 0.37}, "Pd": {"Vzz_1e21_V_per_m2": null}, "Se": {"Vzz_1e21_V_per_m2": -35.0, "asymmetry": 0.11}, "Cl": {"Vzz_1e21_V_per_m2": 14.7, "asymmetry": 0.1, "Vzz_axis": "towards a neighbouring Pd", "isotope": "35Cl", "quadrupole_coupling_size_MHz": 29.0, "highest_NQR_line_MHz": 14.5}, "O1": {"Vzz_1e21_V_per_m2": 13.7, "asymmetry": 0.82, "isotope": "17O", "quadrupole_coupling_size_MHz": 8.5, "highest_NQR_line_MHz": 2.32}, "O2": {"Vzz_1e21_V_per_m2": 13.2, "asymmetry": 0.17, "isotope": "17O", "quadrupole_coupling_size_MHz": 8.15, "highest_NQR_line_MHz": 2.43}, "O3": {"Vzz_1e21_V_per_m2": 13.7, "asymmetry": 0.44, "isotope": "17O", "quadrupole_coupling_size_MHz": 8.48, "highest_NQR_line_MHz": 2.46}}}, "ground_state": {"method": "r²SCAN", "program": "dft", "energy_above_hull_meV_per_atom": 0, "magnetic_order": "none"}, "notes_on_the_results": {"notes": ["In 10²¹ V/m², Vzz comes out as −18.8 (asymmetry 0.18) at Pd. That isn't given as a value, since it's what is left of large parts that cancel, on which our codes have disagreed.", "Among the atoms of Cl, Vzz lies along 2 different directions.", "By Löwdin's projections, Cl's p orbital along the axis of Vzz holds 1.67 electrons, and the two across it 1.89 each on average. These counts move charge from anions to cations, so they compare only between sites with like neighbours, and to about 0.03 electron. In our tests such counts followed large changes of a gradient, but not always those of about 10%.", "Where the asymmetry is near 1, Vzz's sign and axis say little."]}, "run_times": {"this_property": ["r²SCAN single point with electric field gradients (26 atoms, 90 k-points): 15 s on 16 vCPUs (AMD EPYC).", "r²SCAN single point (26 atoms, 90 k-points): 18 s on 16 vCPUs (AMD EPYC).", "Together these used 8.8 vCPU-minutes."]}}